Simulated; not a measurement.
{"formula": "BaCa2Mg9", "space_group": "R-3m", "property": "plasma frequency and Fermi velocity", "method": {"name": "r²SCAN", "program": "The DFT code and BoltzTraP2 26.3.1", "known_error": "In our tests on 28 metals, its plasma frequencies missed the measured ones by 13% in the median and were mostly too high, most of all in the magnets Fe and FeSn, at 1.7 and 2.6 times the measured."}, "notes": ["BoltzTraP2 interpolated the bands from 1248 irreducible k-points. The sums over the Fermi surface are at 300 K, without spin–orbit coupling. The plasma frequency is Drude's, unscreened. All electrons are taken to have one mean free path λ, which isn't calculated. Correlations that make electrons heavier are left out."], "structure": {"cell": {"a": 6.287, "c": 30.186}, "sites": [["Ba", "3a", 0, 0, 0], ["Ca", "6c", 0, 0, 0.1446], ["Mg", "3b", 0, 0, 0.5], ["Mg", "6c", 0, 0, 0.3338], ["Mg", "18h", 0.165, 0.835, 0.2488]], "relaxed_in": "r²SCAN", "starting_structure": "a calculated one from the Alexandria database"}, "values": {"plasma_frequency_eV": 3.8, "rms_fermi_velocity_1e5_m_per_s": 4.87, "resistivity_times_mean_free_path_1e-16_ohm_m2": 18.7, "lowest_plasma_frequency_eV": 3.74, "highest_plasma_frequency_eV": 3.92, "resistivity_times_mean_free_path_along_best_axis_1e-16_ohm_m2": 18.3, "resistivity_times_mean_free_path_along_worst_axis_1e-16_ohm_m2": 18.9}, "ground_state": {"method": "r²SCAN", "program": "dft", "energy_above_hull_meV_per_atom": 6, "magnetic_order": "none"}, "notes_on_the_results": {"notes": ["The plasma frequency is 3.74 eV in the ab plane and 3.92 along c, with a root mean square of 3.80. On their own k-mesh, these sums have 0.67 states per eV and atom at the Fermi level.", "The resistivity times λ is 18.9 × 10⁻¹⁶ Ω m² in the ab plane and 18.3 along c, with a harmonic mean of 18.7."]}, "run_times": {"this_property": ["r²SCAN single point with band energies, 9 runs (12 atoms, 196 k-points): from 9 s (bands at 35 k-points) to 41 s (bands at 1,248 k-points) on 16 vCPUs (AMD EPYC), summing to 2.6 min.", "BoltzTraP2, band interpolation and Boltzmann transport, 5 runs (12 atoms, 8 bands): from 3 s (35 irreducible k-points) to 15 s (1,248 irreducible k-points) on 4 vCPUs (AMD EPYC), summing to 36 s.", "Together these used 45 vCPU-minutes."]}}